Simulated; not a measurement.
{"formula": "Al2CO", "space_group": "Pna2_1", "property": "effective masses", "method": {"name": "r²SCAN without spin–orbit coupling or phonons, as the bare bands' conductivity masses, averaged over each edge's carriers at 300 K", "program": "The DFT code and BoltzTraP2 26.3.1", "known_error": "In our tests against HSE06 with spin–orbit coupling, r²SCAN's mean masses were 8% off for the electrons of 12 semiconductors and 13% off for the holes of nine, which were mostly too light."}, "notes": ["A carrier's mass is the harmonic mean over directions.", "The distance to the next band is the least at one k-point, among the states within 0.1 eV of the edge.", "Coordinates of k are in the reciprocal axes of the conventional cell.", "The remaining notes are on the crystal's structure and ground state.", "The gap in r²SCAN is typically 20 to 30% too narrow, by our tests."], "values": {"electron_mass_mₑ": 0.3, "electron_masses_by_direction_mₑ": {"along c": 0.28, "along b": 0.29, "along a": 0.33}, "electron_density_of_states_mass_mₑ": 0.29, "effective_density_of_conduction_states_at_300_K_per_cm3": 4e+18, "conduction_bottom_at": "Γ", "distance_to_the_next_conduction_band_eV": 1.32, "hole_mass_mₑ": 1.3, "hole_masses_by_direction_mₑ": {"along c": 0.76, "along b": 2.0, "along a": 2.1}, "hole_density_of_states_mass_mₑ": 2.4, "effective_density_of_valence_states_at_300_K_per_cm3": 9.6e+19, "valence_top_at": "zone-boundary point k = (0, 0.5, 0.5)", "distance_to_the_next_valence_band_eV": 0.0}, "structure": {"cell": {"a": 5.603, "b": 6.259, "c": 5.073}, "sites": [["Al", "4a", 0.0771, 0.1336, 0], ["Al", "4a", 0.0805, 0.618, 0.0049], ["C", "4a", 0.1015, 0.6236, 0.3842], ["O", "4a", 0.0795, 0.1239, 0.3819]], "relaxed_in": "r²SCAN", "starting_structure": "a calculated one from the Alexandria database"}, "ground_state": {"method": "r²SCAN", "program": "dft", "energy_above_hull_meV_per_atom": 82, "magnetic_order": "none"}, "notes_on_the_results": {"notes": ["Two bands meet at the valence top."]}, "run_times": {"this_property": ["r²SCAN single point with band energies, 2 runs (16 atoms, 54 k-points): 6 s (bands at 1 k-point) and 16 s (bands at 63 k-points) on 4 vCPUs (AMD EPYC).", "r²SCAN single point with band energies, 5 runs (16 atoms, 54 k-points): from 11 s (bands at 247 k-points) to 13 s (bands at 320 k-points) on 16 vCPUs (AMD EPYC), summing to 61 s.", "BoltzTraP2, band interpolation and Boltzmann transport (16 atoms, 6 bands, 764 irreducible k-points): 30 s on 4 vCPUs (AMD EPYC).", "Together these used 20 vCPU-minutes."]}}